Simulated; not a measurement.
{"formula": "Fe2CrAl", "space_group": "P4mm", "property": "optical response and colour of a metal", "method": {"name": "r²SCAN", "program": "dft", "known_error": "In our tests on 21 metals, its reflectance near 633 nm missed the measured one by 4 percentage points in the median, but by 19 to 28 in copper, TiN and AuAl₂, and in an earlier test by 38 in VN."}, "notes": ["The spectrum is that of independent particles, without local fields or spin–orbit coupling. The free electrons' damping isn't calculated, but taken as 0.1 eV. The transitions between bands are smeared by 0.1 eV, and their lifetimes, which would smooth peaks and dips, are left out.", "A reflectance is a flat surface's at normal incidence, and the colour is that of its mirror reflection in daylight. They and ε are means over polarisations. The film is free-standing and has that mean ε, and the sunlight is AM1.5G. The sphere is far smaller than the wavelength, and a value for a range is a mean over photon energy.", "These are the figures of the magnetic order that is given, and can change much with that order. The plasma energy and colour can be far off if the moments are false.", "The lowest plasmon is taken as the first energy at which ε₁ rises through zero with an ε₂ under 2, or under 5 if that zero is sharp. The strongest peak of energy loss can lie far higher. Over 8 eV ε₁ often grazes zero, so the plasmon can be many eV wide, and another zero could have counted. Its energy hasn't been tested against measurement.", "The remaining notes are on the crystal's structure and ground state.", "r²SCAN puts the magnetic metals Cr, Fe and Co too low in energy beside many of their compounds, so one that has been made can seem unstable, most of all where that element is among its competing phases.", "r²SCAN can give a metal moments that are too large, or that the real one lacks, and can choose the wrong order."], "caution": "The crystal's structure or ground state is in some doubt; see the notes after the results.", "values": {"unscreened_plasma_energy_of_free_electrons_eV": 2.06, "polarisation_of_plasmon_and_onset": "none, as they are those of the mean ε", "lowest_plasmon_eV": 17.69, "interband_onset_eV": null, "reflectance_percent": {"450 nm": 54, "550 nm": 57, "633 nm": 58, "650 nm": 57}, "permittivity_at_633_nm": {"ε1": 2.6, "ε2": 24}, "interband_ε2": {"0.5 eV": 90, "0.75 eV": 67, "1 eV": 46, "1.25 eV": 38, "1.5 eV": 32, "2 eV": 25, "3 eV": 16, "5 eV": 8.7}, "colour_CIELAB": {"L*": 80, "a*": 1, "b*": 4, "C*": 4}, "sunlight_absorbed_by_an_opaque_piece_percent": 40, "daylight_through_a_10_nm_film_percent": 19, "width_of_hyperbolic_range_eV": 0.0, "absorption_of_a_small_sphere_in_water_um2_per_um3": {"400 to 700 nm": 14, "700 to 1350 nm": 3.9}, "mean_interband_ε2_from_800_to_2500_nm": 53}, "structure": {"cell": {"a": 4.061, "c": 2.997}, "sites": [["Fe", "2c", 0.5, 0, 0], ["Cr", "1a", 0, 0, 0.4413], ["Al", "1b", 0.5, 0.5, 0.5101]], "relaxed_in": "r²SCAN", "starting_structure": "a calculated one from the Alexandria database"}, "ground_state": {"method": "r²SCAN", "program": "dft", "energy_above_hull_meV_per_atom": 198, "magnetic_order": "antiferromagnetic"}, "notes_on_the_results": {"notes": ["The free electrons' plasma energy is 2.06 eV (2.1 across c and 2.0 along c). The mean ε₁ first rises through zero at 0.16 eV, but with an ε₂ of 134 that is too damped to count as a plasmon. The lowest zero that is sharp, or has little loss, is the plasmon at 17.69 eV.", "Up to 8 eV, the mean ε₂ of the transitions between bands has a local peak of 90 at 0.5 eV. It is already over 1 at 0.3 eV, the lowest energy that is looked at, so no onset is given. A clear window, in which it stays under 1 just above the plasmon, is looked for only where the plasmon lies under 5 eV.", "At 633 nm, by axis, ε is −4.7 + 23i across c and 17 + 27i along c. Depending on the polarisation, it reflects 60% across c and 54% along c, a contrast of 6 points.", "The absorption of a small sphere of it in water has no strong, clear peak between 0.5 and 5 eV, but rises to 56 μm² per μm³ by 5 eV. The sphere's plasmon needs ε₁ near −3.5 and a small ε₂.", "From 0.72 eV to 2.44 eV, ε₁ is negative for one polarisation and positive for another, and that is the widest of several such stretches. But to count as hyperbolic it has to be larger in size than ε₂ in both, and no such range is 0.05 eV wide. Within that stretch it comes nearest at 1.64 eV, where ε is −8.8 + 28i across c and 12 + 22i along c.", "The remaining notes are on the crystal's structure and ground state.", "The crystal's relaxation began in space group P4/mmm with 4 atoms in the primitive cell, and didn't keep that symmetry.", "Another structure of this formula, one from the Materials Project in space group Fm-3m, lies 21 meV per atom below the crystal."]}, "run_times": {"this_property": ["r²SCAN single point with independent-particle optics (8 atoms, 864 k-points, 113 bands, k·p interpolation between the k-points, spin-polarised): 5.3 min on 4 vCPUs (Intel Xeon)."]}}